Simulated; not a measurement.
{"formula": "Ta3Nb4Au", "space_group": "Pmmm", "property": "Bader charges", "method": {"name": "r²SCAN, with Bader's analysis of the density", "program": "our DFT code", "known_error": "In our tests on over 100 crystals, our DFT code's and VASP's mean charges of an element differed by 0.01 e in the median, and by about 0.3 e at most, in perchlorates, where our DFT code's match a calculation with all the electrons."}, "notes": ["Sites are numbered by element in the order of the structure's list, and are given only where an element's atoms differ by 0.05 e or more.", "A Bader charge is not an oxidation state: in a salt it's usually smaller, and in an alloy it also counts how the atoms share the space.", "Our own script averages the atoms' charges, and gives any maximum of the density on a bond between two like atoms of a non-metal or metalloid to those atoms.", "Electrons between the atoms, as in an electride, count as an atom's unless the density has a maximum there.", "The values leave out spin–orbit coupling."], "structure": {"cell": {"a": 3.363, "b": 4.7, "c": 9.05}, "sites": [["Ta", "1a", 0, 0, 0], ["Ta", "2r", 0, 0.5, 0.2523], ["Nb", "1f", 0.5, 0.5, 0], ["Nb", "1h", 0.5, 0.5, 0.5], ["Nb", "2s", 0.5, 0, 0.2475], ["Au", "1c", 0, 0, 0.5]], "relaxed_in": "r²SCAN", "starting_structure": "a calculated one from the Alexandria database"}, "values": {"mean_charges_e": {"Ta": -0.02, "Nb": 0.38, "Au": -1.46}, "charges_of_unlike_sites_e": {"Ta1": -0.11, "Ta2": 0.02, "Nb1": 0.2, "Nb2": 0.57, "Nb3": 0.38}, "mean_basin_volumes_Å3": {"Ta": 18.4, "Nb": 16.5, "Au": 22.1}}, "ground_state": {"method": "r²SCAN", "program": "our DFT code", "energy_above_hull_meV_per_atom": 52, "magnetic_order": "none"}, "run_times": {"this_property": ["Our DFT code, r²SCAN single point with Bader charges (8 atoms, 616 k-points): 59 s on 4 vCPUs (AMD EPYC)."]}}